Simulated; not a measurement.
{"title": "A matched pair for the selective deposition of HfO₂: HfCl₄, with BuCHCH₂ as the inhibitor, on W(110) and on SiO₂", "precursor": "HfCl₄ [hafnium tetrachloride]", "inhibitor": "BuCHCH₂ [1-hexene]", "series": ["Selective deposition: HfCl₄ [hafnium tetrachloride], after each inhibitor, on two surfaces. The first is bare W(110), and the second is amorphous SiO₂ with 4.1 OH per nm²"], "method": "Plane-wave PAW DFT, on periodic slabs. Learned potentials quenched any glass and proposed the poses and paths, and r²SCAN+rVV10 refined the lowest, so it gives the structures, bond lengths and charges. The other functionals' energies are single points on those structures, with hybrids only where the slab has a gap. A lower pose or path may exist, and only a few sorts of first reaction were searched. On a layer those were up to three sorts at what is left of the surface, and one attack on the inhibitor.", "known_errors": "Such calculations failed our test of whether they predict a measured selectivity. A kinetic rule, which we fixed beforehand, turned their energies into a call of growth on one surface, on the other, or with no selectivity. It was right for 22 of 50 published cases (44%), where always saying “no selectivity” is right for 25. Of the 25 selective cases it got 6 and had 3 backwards, and it called 9 of the other 25 selective. Where all the functionals agreed it was right for 19 of 38. On 24 further cases it got 11, as does that same guess. This tests the slabs, the energies and that rule together, and says nothing of any one energy's accuracy. The simpler comparisons of rates that are given here weren't tested themselves, and neither they nor the methods' agreement should be read as a forecast of whether or where a film grows. Each surface is one small, ideal patch, which is taken to stay as it is. A rate is that of the most reactive site that was found, however scarce, so a face with few such sites can seem as reactive as one with many. Steps, grain boundaries, dirt, later reactions, the precursor's decomposition in the gas and the growth of nuclei are left out, so a ratio of first steps' rates isn't a film's selectivity. This method's transition states missed our check against measurements: r²SCAN+rVV10 put 18 of 19, mostly of small molecules on silicon and metals, lower against the gas than experiments do, and was off by 0.38 eV on average (76% of their mean size, or 3.7 decades in a rate at 250 °C), and rev-vdW-DF2 by 0.30 eV (59%). A second check judged r²SCAN+rVV10's mean errors by pass marks that we fixed beforehand. Its measurements are mostly of small molecules, and its desorptions mostly of weakly bound ones, near 200 K. The 55 free-energy barriers to desorption from metals were 22% off, mostly too high, which passes, but is no better than guessing one value for all (rev-vdW-DF2 was 30% off, mostly too low, and misses). Without Au and Ag r²SCAN+rVV10's error is 32%, which would miss. The 31 on bare oxides and graphite were 18% off, which passes (rev-vdW-DF2 was 29% off, and misses). The 20 prefactors of desorption were 1.5 decades off, mostly too high, which only just passes, but is no better than guessing one value for all. The 16 free-energy barriers to a first reaction on metals were 26% off, mostly too low, which misses (rev-vdW-DF2 was 26% off, mostly too low, and misses). The 14 free-energy barriers to a layer's decomposition on metals were 51% off, mostly too high, which misses, and is no better than guessing one value for all (rev-vdW-DF2 was 50% off, and misses). The worst was four times too high, in a perfect layer that left its fragments no free site, and 3 more layers gave no value. The 10 chances that a precursor reacts at a collision were 4.2 decades off, too high in 8, which misses, and is no better than guessing one value for all (rev-vdW-DF2 was 4.0 decades off, too high in 8, and misses). About half of those references are our estimates from the dose that saturates a face, whereas the calculation is for its best site. The 12 chances that H₂ or CH₄ reacts at a collision with a metal were 1.6 decades off, too high in 12, which passes (rev-vdW-DF2 was 1.0 decades off, too high in 10, and passes). The 43 full layers' densities were 27% off, which misses. On metals the outcome was right for 42 of 43 molecules that react on heating, and 18 of 27 that leave whole, which misses. Another 5 of its slowest cases hadn't ended. No rate was checked for a precursor of Mo, Ru or Hf, on a native oxide, or for any precursor on a layer. The SiO₂ slab isn't in its lowest form. The values here count from the slab as it was prepared, unless they say otherwise.", "definitions": "Energies are electronic ones, in eV, with no zero-point term. A binding energy, a top and a reaction energy count from the surface and the molecule apart, and are negative where they lie lower. A reaction's top is its highest saddle, or what stands in for one, and its products may lie higher still. Its barrier is that top above the whole molecule's bound state, as it's given. No barrier was searched between that state and the gas or a path's start, so the desorption barrier is taken as the binding's size. A reaction's values are those of the site where its path was followed, and its product may lie lower at another. A table of the fastest reaction's rates takes each method's own fastest at each temperature. But on a layer each reaction's way in from the gas was followed too, and gives the top where it's the harder step. A star marks what is bound to the surface, and ·H a molecule or ligand that has taken up a hydrogen.", "rates": {"about": "Rates are by transition-state theory, from each named method's energies on r²SCAN+rVV10's structures, with a value for each temperature. The spread is the range of the methods' logarithms. rev-vdW-DF2 and optB88-vdW are close kin, so their agreement shows little. Gases are ideal, with their translation, rigid rotation, symmetry number and spin. Calculated vibrations are r²SCAN+rVV10's harmonic ones, of the whole molecule and of the surface's light atoms that it engages. A small imaginary one counts as real, and any under 50 cm⁻¹ is raised to that. Vibrations from the clean face are r²SCAN+rVV10's harmonic ones for the same sort of state without the inhibitor, so they leave out any entropy that crowding takes. Estimated vibrations come from a rule of ours, which turns a gas's rigid motions into soft vibrations and is fitted to calculated ones, so their prefactors are only typical ones. On 919 calculated states, most of them outside that fit, it misses the free energy's thermal part by 12% on average (about 13-fold in a rate at 280 °C), and by far more with bulky ligands, so it's shifted to match a like calculated state where there is one. Every site is taken to cover 0.2 nm², to match the calculated one, to ignore its neighbours and to trap each molecule that strikes it while it's empty. Desorption follows from that by detailed balance. “At once” marks a constant over kT/h, about 10¹³ s⁻¹, where this theory fails and no spread is given. A reaction's rate is how fast an unreacted site is converted for good, if that were its only reaction. A product can fall back until its by-product leaves, or until a further step uses it up, which is assumed to take a second. Only the time that a site spends unreacted is counted, so a rate can exceed that step's. An H atom that splits off an arriving molecule on a metal is assumed not to return. The rate includes the wait for a molecule, so it can't exceed the collisions, and methods that all reach that limit may still differ on the barrier. Tunnelling, other conformers and a weakly bound molecule's free gliding are left out, so the spread isn't the whole error. These are single steps on an ideal face, and not rates of growth.", "celsius": [150, 250, 350], "pressures_Pa": {"precursor": 10, "inhibitor": 100}}, "surfaces": {"W(110)": {"is": "bare W(110)", "work_function_eV": {"r²SCAN+rVV10": 4.99}}, "SiO₂": {"is": "amorphous SiO₂ with 4.1 OH per nm²", "note": "This is one patch of 1.5 nm² of one glass, whose sites differ from each other and from other patches'. It has strained small rings, and hollows about 5 Å deep.", "slab's_band_edges_from_the_vacuum_eV": {"r²SCAN+rVV10": {"highest_filled": -8.15, "lowest_empty": -1.93}, "HSE06-D3(BJ)": {"highest_filled": -9.09, "lowest_empty": -1.75}}}}, "precursor_on_the_clean_surfaces": {"W(110)": {"cell": "1.13 nm², 64 atoms before the gas, 3×3 k-points and 510 eV", "whole_molecule": {"held_by": "4 bonds between its Hf and the face's W and 3 bonds between its Cl and the face's W", "shortest_distances_Å": {"its Hf to the face's W": 2.76, "its Cl to the face's W": 2.51}, "its_most_stretched_bond": "Hf–Cl, by 10%", "bader_charge_of_the_bound_molecule_e": -0.65, "binding_energy_eV": {"r²SCAN+rVV10": -3.09, "rev-vdW-DF2": -2.74, "optB88-vdW": -2.7, "spread": "0.39 eV (13%)"}, "vibrations": "calculated", "desorption": {"log10_prefactor_per_second_at_250_C": 17.4, "log10_rate_constant_per_second": {"r²SCAN+rVV10": [-18.1, -11.3, -6.7], "rev-vdW-DF2": [-14.0, -8.0, -3.9], "optB88-vdW": [-13.5, -7.6, -3.6], "spread": [4.6, 3.7, 3.1]}}}, "fastest_reaction_by_r²SCAN+rVV10_at_250_C": {"equation": "HfCl₄ → HfCl₃* + Cl*", "doubts": ["Some of these results are doubtful; see the notes after them."], "sort": "scission of its Hf–Cl bond", "lengths_at_its_top_Å": {"Hf–Cl, parting": 3.27}, "bader_charge_of_the_gas's_atoms_at_its_end_e": -1.16, "reaction_energy_eV": {"rev-vdW-DF2": -2.66, "optB88-vdW": -2.48}, "vibrations": "calculated", "log10_prefactor_per_second_at_250_C": 12.2, "notes_on_the_results": {"doubts": ["By r²SCAN+rVV10 at 250 °C its product mostly falls back, so its rate rests on the assumed further step, and would be higher if that is quicker, as when its parts move apart on the metal or one of them desorbs."]}}}, "SiO₂": {"cell": "1.45 nm², 101 atoms before the gas, 1×1 k-points and 540 eV", "whole_molecule": {"held_by": "2 bonds between its Hf and the face's O and 2 hydrogen bonds between its Cl and the face's H", "shortest_distances_Å": {"its Hf to the face's O": 2.32, "its Cl to the face's H": 2.36}, "its_most_stretched_bond": "Hf–Cl, by 6%", "bader_charge_of_the_bound_molecule_e": -0.04, "binding_energy_eV": {"r²SCAN+rVV10": -1.32, "rev-vdW-DF2": -1.03, "optB88-vdW": -1.28, "HSE06-D3(BJ)": -1.36, "ωB97M-V": -1.44, "spread": "0.41 eV (31%)"}, "vibrations": "calculated", "desorption": {"log10_prefactor_per_second_at_250_C": 17.4, "log10_rate_constant_per_second": {"r²SCAN+rVV10": [3.0, 5.7, 7.6], "rev-vdW-DF2": [6.4, 8.5, 9.9], "optB88-vdW": [3.5, 6.2, 8.0], "HSE06-D3(BJ)": [2.5, 5.4, 7.3], "ωB97M-V": [1.6, 4.6, 6.7], "spread": [4.8, 3.9, 3.2]}}}, "fastest_reaction_by_r²SCAN+rVV10_at_250_C": {"equation": "O–H* + HfCl₄ → O–HfCl₃* + HCl", "sort": "exchange of its Cl with the face's O–H", "lengths_at_its_top_Å": {"O–H, parting": 1.39, "H–Cl, forming": 1.43, "Hf–O, forming": 2.1}, "reaction_energy_with_the_by_product_in_the_gas_eV": {"r²SCAN+rVV10": -0.56, "rev-vdW-DF2": -0.43, "optB88-vdW": -0.59, "HSE06-D3(BJ)": -0.66, "ωB97M-V": -0.67, "spread": "0.24 eV (43%)"}, "desorption_barrier_of_the_by_product_eV": {"r²SCAN+rVV10": 0.5, "rev-vdW-DF2": 0.4, "optB88-vdW": 0.49, "HSE06-D3(BJ)": 0.43, "ωB97M-V": 0.49, "spread": "0.10 eV (20%)"}, "vibrations": "calculated", "log10_prefactor_per_second_at_250_C": 12.5}}}, "inhibitor_on_the_clean_surfaces": {"W(110)": {"cell": "1.13 nm², 64 atoms before the gas, 3×3 k-points and 510 eV", "whole_molecule": {"held_by": "5 bonds between its C and the face's W and 1 bond between its H and the face's W", "shortest_distances_Å": {"its C to the face's W": 2.17, "its H to the face's W": 2.0}, "its_most_stretched_bond": "C–C, by 14%", "bader_charge_of_the_bound_molecule_e": -0.92, "binding_energy_eV": {"r²SCAN+rVV10": -2.5, "rev-vdW-DF2": -2.09, "optB88-vdW": -1.96, "spread": "0.54 eV (22%)"}, "vibrations": "calculated", "desorption": {"log10_prefactor_per_second_at_250_C": 19.2, "log10_rate_constant_per_second": {"r²SCAN+rVV10": [-11.3, -5.4, -1.5], "rev-vdW-DF2": [-6.4, -1.5, 1.8], "optB88-vdW": [-4.8, -0.2, 2.9], "spread": [6.5, 5.2, 4.4]}}}, "fastest_reaction_by_r²SCAN+rVV10_at_250_C": {"equation": "BuCHCH₂ → C₆H₁₁* + H*, by C–H scission", "doubts": ["Some of these results are doubtful; see the notes after them."], "sort": "scission of one of its C–H bonds", "lengths_at_its_top_Å": {"C–H, parting": 1.55}, "bader_charge_of_the_gas's_atoms_at_its_end_e": -1.48, "reaction_energy_eV": {"r²SCAN+rVV10": -2.88, "rev-vdW-DF2": -2.4, "optB88-vdW": -2.2, "spread": "0.68 eV (24%)"}, "vibrations": "calculated", "log10_prefactor_per_second_at_250_C": 13.1, "notes_on_the_results": {"doubts": ["By r²SCAN+rVV10 at 250 °C its H could return within a second, so its rate holds only if that H is carried off."]}}}, "SiO₂": {"cell": "1.45 nm², 101 atoms before the gas, 1×1 k-points and 540 eV", "whole_molecule": {"held_by": "no bond or hydrogen bond, going by distances", "shortest_distances_Å": {"its C to the face's H": 2.1}, "bader_charge_of_the_bound_molecule_e": 0.07, "binding_energy_eV": {"r²SCAN+rVV10": -0.8, "rev-vdW-DF2": -0.67, "optB88-vdW": -0.98, "HSE06-D3(BJ)": -0.82, "ωB97M-V": -0.85, "spread": "0.31 eV (39%)"}, "vibrations": "calculated", "desorption": {"log10_prefactor_per_second_at_250_C": 17.4, "log10_rate_constant_per_second": {"r²SCAN+rVV10": [9.2, 10.8, 11.8], "rev-vdW-DF2": [10.7, 12.0, 12.8], "optB88-vdW": [7.1, 9.0, 10.4], "HSE06-D3(BJ)": [8.9, 10.5, 11.6], "ωB97M-V": [8.5, 10.2, 11.4], "spread": [3.6, 3.0, 2.4]}}}, "fastest_reaction_by_r²SCAN+rVV10_at_250_C": {"equation": "O–H* + BuCHCH₂ → O–(BuCHCH₂·H)*", "doubts": ["Some of these results are doubtful; see the notes after them."], "sort": "addition of the face's O–H across its C=C bond", "lengths_at_its_top_Å": {"O–H, parting": 1.75, "H–C, forming": 1.15, "C–O, forming": 2.65}, "bader_charge_of_the_gas's_atoms_at_its_end_e": 0.62, "reaction_energy_eV": {"r²SCAN+rVV10": -1.18, "rev-vdW-DF2": -1.09, "optB88-vdW": -1.33, "HSE06-D3(BJ)": -1.22, "ωB97M-V": -1.2, "spread": "0.24 eV (20%)"}, "vibrations": "calculated", "log10_prefactor_per_second_at_250_C": 12.6, "notes_on_the_results": {"doubts": ["An approximate top stands in for its transition state, so its rate is rough.", "Its saddle is DFT's version of a proposed path's top, and wasn't joined to the reactants and the product, so a higher one may lie on the way.", "Its reaction energy is that of a lower form of the product, to which no way was calculated."]}}}}, "inhibitor_layers": {"W(110)": {"form": "a layer of C₆H₁₁ from BuCHCH₂, held by C–W bonds (BuCHCH₂ → C₆H₁₁* + ½ H₂)", "molecules_in_the_cell": 5, "molecules_per_nm2": 3.4, "height_Å": 6.2, "bonds_to_the_face": {"C–W": {"for_each_molecule": 5.0, "mean_Å": 2.35}}, "share_of_the_face_hidden_from_above": 0.97, "widest_opening_from_above_Å": 0.7, "widest_opening_with_one_missing_Å": 3.0, "energy_of_adding_the_first_eV": {"r²SCAN+rVV10": -2.25, "rev-vdW-DF2": -1.9, "optB88-vdW": -1.7, "spread": "0.55 eV (24%)"}}, "SiO₂": {"form": "a layer of C₆H₁₃ from BuCHCH₂, held by C–O bonds, in place of some of the face's H (BuCHCH₂ + H* → C₆H₁₃*)", "molecules_in_the_cell": 5, "molecules_per_nm2": 3.4, "height_Å": 5.1, "bonds_to_the_face": {"C–O": {"for_each_molecule": 1.0, "mean_Å": 1.44}}, "share_of_the_face_hidden_from_above": 0.95, "widest_opening_from_above_Å": 1.4, "widest_opening_with_one_missing_Å": 2.1, "face's_protons_left_in_the_cell": {"O–H": 1}, "energy_of_adding_the_first_eV": {"r²SCAN+rVV10": -1.29, "rev-vdW-DF2": -1.2, "optB88-vdW": -1.4, "HSE06-D3(BJ)": -1.37, "ωB97M-V": -1.3, "spread": "0.20 eV (16%)"}, "notes_on_the_results": {"doubts": ["By r²SCAN+rVV10 this form wouldn't be taken up in 100 s at 100 Pa and then stay for a second, between 100 and 300 °C, so the layer may not form."]}}}, "precursor_on_a_full_layer": {"W(110)": {"whole_molecule": {"held_by": "no bond or hydrogen bond, going by distances", "shortest_distances_Å": {"its Hf to an inhibitor's H": 3.26}, "height_of_its_Hf_above_the_undisturbed_layer's_highest_heavy_atom_Å": 0.5, "bader_charge_of_the_bound_molecule_e": -0.03, "binding_energy_eV": {"r²SCAN+rVV10": -0.52, "rev-vdW-DF2": -0.45, "optB88-vdW": -0.66, "spread": "0.21 eV (40%)"}, "vibrations": "estimated", "desorption": {"log10_prefactor_per_second_at_250_C": 16.5, "log10_rate_constant_per_second": {"r²SCAN+rVV10": [11.6, 12.5, "at once"], "rev-vdW-DF2": [12.4, "at once", "at once"], "optB88-vdW": [9.9, 11.2, 12.0], "spread": [2.5, null, null]}}}, "reactions": "No attack on the inhibitor was searched, since none of the usual sorts suits it and this precursor. The products of scission of its Hf–Cl bond didn't keep their bonds as DFT relaxed them."}, "SiO₂": "It wasn't calculated, since this layer isn't shown to stay at any of these temperatures, by any of the methods."}, "precursor_on_a_layer_with_one_molecule_missing": {"W(110)": {"doubts": ["Some of these results are doubtful; see the notes after them."], "not_searched": ["No attack on the inhibitor was searched, since none of the usual sorts suits it and this precursor."], "whole_molecule": {"held_by": "no bond or hydrogen bond, going by distances", "shortest_distances_Å": {"its Hf to an inhibitor's C": 3.52}, "height_of_its_Hf_above_the_undisturbed_layer's_highest_heavy_atom_Å": 0.0, "bader_charge_of_the_bound_molecule_e": -0.05, "binding_energy_eV": {"r²SCAN+rVV10": -0.65, "rev-vdW-DF2": -0.56, "optB88-vdW": -0.77, "spread": "0.21 eV (32%)"}, "vibrations": "estimated", "desorption": {"log10_prefactor_per_second_at_250_C": 16.5, "log10_rate_constant_per_second": {"r²SCAN+rVV10": [10.1, 11.3, 12.1], "rev-vdW-DF2": [11.1, 12.2, 12.8], "optB88-vdW": [8.7, 10.2, 11.2], "spread": [2.4, 2.0, 1.6]}}}, "notes_on_the_results": {"doubts": ["The whole precursor also has a lower state between the inhibitors. In r²SCAN+rVV10 it lies at -1.41 eV from the gas, and a held structure on that way in at -0.55. The rates don't wait in it, and so may be too high where it's cool."]}}, "SiO₂": "It wasn't calculated, since this layer isn't shown to stay at any of these temperatures, by any of the methods."}, "comparison": {"about": "These are calculated steps on ideal slabs, and no forecast of whether or where a film grows, even where the methods agree. A rule that we built on such steps called 22 of 50 published cases of selective deposition rightly (44%), where always saying “no selectivity” gets 25. What follows comes from the same states as the rates above. The precursor's uptake is how often an empty site gains it for at least a second. Where the bound molecule stays that long, every collision is assumed to count, less any that a calculated saddle before that state turns back. Otherwise it's the collisions times the chance of its likeliest reaction that leaves its central atom there. It has a range where a product can fall back or carry that atom off, or where the whole molecule, if it ignored its neighbours, would fill most sites but leaves within a second, as the further step that uses that state up takes a second or no time. Where r²SCAN+rVV10 has a by-product leave within that second, its calculated exit is the further step, and gives no range. By our own criterion the inhibitor stays where a lone molecule takes the layer's form within 100 s at 100 Pa, and then can't return to the gas within a second. A form that loses an H to a metal, or an acidic one to a bare metallic nitride's N or a metal's adsorbed O (whose hop to the metal is assumed), stays instead unless it's over 0.2 eV uphill in free energy, with that H adsorbed or gone as H₂ at 0.1 Pa, and always where we lack the H's energy. The layer is then taken to be complete, unless heat removes one of its molecules, or takes one over the top of a scission on a metal (other than a β hydrogen's), within a second, which may only thin it, and the precursor then has no rate. Nor has it where a form that wouldn't last crosses such a top, or loses one of two fragments other than H, sooner than it returns to the gas. Otherwise, where no form stays the surface is taken to be clean, though a few molecules may still break there, and where only another form does, whose layer wasn't calculated, the precursor has no rate. A layer is full by our own cut-off on what a further molecule gains, and a missing molecule's site is as it was before the inhibitor came. Further bonds, cross-links and reactions of a molecule's leftover ligands are left out, and only a few sorts of loss were searched. A form that has given off a by-product is assumed not to return, though on a hydroxylated oxide it might, by taking a neighbouring OH's proton.", "the_inhibitor's_fate": {"W(110)": {"note": "These leave out its decomposition, which has no calculated rate.", "r²SCAN+rVV10": ["stays unless it decomposes", "stays unless it decomposes", "stays but may not fill its layer"], "rev-vdW-DF2": ["stays unless it decomposes", "stays but may not fill its layer", "stays but may not fill its layer"], "optB88-vdW": ["stays unless it decomposes", "stays unless it decomposes", "stays but may not fill its layer"]}, "SiO₂": {"r²SCAN+rVV10": ["reacts too slowly to stay", "reacts too slowly to stay", "reacts too slowly to stay"], "rev-vdW-DF2": ["reacts too slowly to stay", "reacts too slowly to stay", "doesn't stay"], "optB88-vdW": ["reacts too slowly to stay", "reacts too slowly to stay", "doesn't stay"], "HSE06-D3(BJ)": ["reacts too slowly to stay", "reacts too slowly to stay", "reacts too slowly to stay"], "ωB97M-V": ["reacts too slowly to stay", "reacts too slowly to stay", "reacts too slowly to stay"]}}, "log10_of_the_precursor's_uptake_on_W(110)_over_that_on_SiO₂": {"without the inhibitor": {"r²SCAN+rVV10": [0.0, 0.0, 0.0], "rev-vdW-DF2": [0.1, 0.4, 1.0], "optB88-vdW": [0.0, 0.0, 0.1], "spread": [0.1, 0.4, 1.0]}}, "at_250_C": {"the inhibitor": "By r²SCAN+rVV10, on W(110) the inhibitor stays unless it decomposes, and on SiO₂ it reacts too slowly to stay. On W(110) no rate is given for the layer's loss by heat or H₂O. On SiO₂ the inhibitor's own barrier is rough, as its top is no saddle.", "without the inhibitor": "By r²SCAN+rVV10, on W(110) the precursor binds by 3.1 eV and stays, and is assumed to be taken up at every collision, which is an upper limit, as any barrier on its way in is left out. On SiO₂ the precursor is taken up by reacting (O–H* + HfCl₄ → O–HfCl₃* + HCl), at about 10^4 s⁻¹. Its calculated uptake is within tenfold on the two by all 3 methods. It's over 1 s⁻¹ on both by all 3 methods."}}}